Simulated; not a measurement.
{"formula": "Pd7AuGe2", "space_group": "I4/mmm", "property": "relaxed structure and formation energy", "method": {"name": "r²SCAN", "program": "dft", "known_error": "On alloys and other crystals with few anions or none in our tests, it missed measured formation enthalpies by 0.05 eV per atom and volumes by 1.5% on average. Its competing phases and elements may have used any of our builds. Put on one zero, their energies agreed within 0.13 meV per atom in nine of ten, but about one magnetic run in fifty ended in another state."}, "notes": ["A learned potential took the relaxation's first steps, and DFT finished it. No distortion of lower symmetry was looked for, except any that an order of spins or orbitals brings, so the crystal may be unstable against one.", "The values with spin–orbit coupling rest on a further run, with no atom moved. All the others leave it out.", "The hull is built from a list of measured and predicted phases of these elements, in the same method. Most of those were relaxed by a learned potential and then loosely by DFT, which in a few left the potential's cell as it was.", "In our tests the cohesive energies of 22 transition metals missed by 0.4 eV per atom on average, and a compound carries its elements' errors in proportion.", "The states at the Fermi level are averaged over about 0.1 eV.", "A label such as Pd1 counts that element's sites, in the structure's order.", "The formation energy is relative to fcc Pd (ferromagnetic in r²SCAN, unlike the real metal; the moments lower that metal by about 10 meV per Pd atom), fcc Au and diamond Ge.", "Our list of phases has no other structure of this formula, so none was compared."], "values": {"formation_energy_eV_per_atom": -0.348, "energy_above_hull_meV_per_atom": 26, "cohesive_energy_eV_per_atom": 4.34, "band_gap_eV": 0.0, "states_at_fermi_level_per_eV_per_atom": 0.35, "unenhanced_sommerfeld_coefficient_mJ_per_K2_per_mol_of_atoms": 0.82, "density_g_per_cm3": 11.26, "volume_Å3_per_atom": 16.03, "magnetic_order": "none", "formation_energy_with_spin_orbit_eV_per_atom": -0.347, "band_gap_with_spin_orbit_eV": 0.0, "states_at_fermi_level_with_spin_orbit_per_eV_per_atom": 0.35, "dimensions_of_bonding": 3, "is_polar": false, "nearest_neighbours_Å": {"Pd–Ge": 2.46, "Pd–Au": 2.84, "Pd–Pd": 2.84}, "neighbours": {"Pd1": "8 Pd at 2.84 Å and 4 Au at 2.85 Å [cuboctahedron]", "Pd2": "4 Ge at 2.52 Å and 6 Pd (4 at 2.85 and 2 at 2.94 Å)", "Pd3": "2 Ge at 2.46 Å (110° apart), 7 Pd (2 at 2.84, 4 at 2.85 and 1 at 2.94 Å) and 2 Au at 2.84 Å", "Au": "12 Pd (8 at 2.84 and 4 at 2.85 Å) [cuboctahedron]", "Ge": "8 Pd (4 at 2.46 and 4 at 2.52 Å) [cube]"}, "lowest_mixture_of_other_formulas": [{"formula": "Pd3Ge", "space_group": "Pnma", "share_of_atoms": 0.8, "formation_energy_eV_per_atom": -0.439, "structure_is_by_analogy": true}, {"formula": "PdAu", "space_group": "I4_1/amd", "share_of_atoms": 0.2, "formation_energy_eV_per_atom": -0.111, "structure_is_from": "our own calculations"}], "energy_above_that_mixture_meV_per_atom": 26}, "structure": {"cell": {"a": 4.024, "c": 19.797}, "sites": [["Pd", "2a", 0, 0, 0], ["Pd", "4d", 0, 0.5, 0.25], ["Pd", "8g", 0, 0.5, 0.1015], ["Au", "2b", 0, 0, 0.5], ["Ge", "4e", 0, 0, 0.1732]], "relaxed_in": "r²SCAN", "before_relaxation": {"source": "a calculated one from the Alexandria database", "space_group": "I4/mmm", "cell": {"a": 4.073, "c": 19.879}, "sites": [["Pd", "2a", 0, 0, 0], ["Pd", "4d", 0, 0.5, 0.25], ["Pd", "8g", 0, 0.5, 0.1013], ["Au", "2b", 0, 0, 0.5], ["Ge", "4e", 0, 0, 0.1727]]}}, "notes_on_the_results": {"notes": ["The relaxed crystal is itself among the listed phases, one from Alexandria.", "No lower state came from starting with parallel or opposed spins."]}, "run_times": {"relaxation_and_ground_state": ["The learned potential PET-MAD, first guess at the structure, which DFT may not use (10 atoms): 12 s on 4 vCPUs (AMD EPYC).", "r²SCAN single point, 8 runs: from 8 s (10 atoms, 64 k-points, spin-polarised) to 42 s (20 atoms, 100 k-points, spin-polarised, light settings) on 4 vCPUs (AMD EPYC), summing to 2.1 min.", "r²SCAN single point, 2 runs (20 atoms, 100 k-points, spin-polarised, light settings): 15 to 16 s each on 16 vCPUs (AMD EPYC).", "r²SCAN relaxation (10 atoms, 243 k-points, 4 steps): 13 s on 4 vCPUs (AMD EPYC).", "r²SCAN single point with band energies (10 atoms, 288 k-points, bands at 157 k-points): 11 s on 16 vCPUs (AMD EPYC).", "r²SCAN single point with density of states (10 atoms, 147 k-points, 1,176-point k-mesh for the density of states): 18 s on 4 vCPUs (AMD EPYC).", "r²SCAN+SOC single point with density of states (10 atoms, 147 k-points, 1,176-point k-mesh for the density of states): 22 s on 16 vCPUs (AMD EPYC).", "Together these used 28 vCPU-minutes."]}}